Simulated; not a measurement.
{"formula": "AgScSnS3", "space_group": "Cmcm", "property": "phonon spectrum", "method": {"name": "harmonic phonons by finite displacements in r²SCAN", "program": "Our DFT code for the forces and phonopy 4.13 for the interpolation, with our own scripts for the force constants and sums", "known_error": "In our tests of r²SCAN, 11 of 136 crystals with a measured structure had an imaginary mode, and in 7 crystals whose lowest mode was at 20i to 73i cm⁻¹, VASP's lay within 9 cm⁻¹ of it."}, "notes": ["The force constants are from frozen waves at 6 distinct wavevectors, on a superlattice that is at least 7 Å across.", "The LO–TO splitting is from Born charges and ε∞ found by perturbation theory in our DFT code with r²SCAN.", "The optical frequencies at Γ are without the shift of the longitudinal modes.", "The zone's boundary is listed only where a wave doubles the cell.", "The dispersion's lines are in the reciprocal axes of the conventional cell, and run from Γ up to the wave that doubles the primitive cell. A point with * is interpolated, which is least sure for the lowest branches, and can make a real mode imaginary. At ζ = 0 the longitudinal modes have their shift for that direction. On a superlattice under 10 Å across, a low mode with * can be off by half or more, as one was in our test of HfVGe.", "A negative frequency is an imaginary one.", "Wavevectors q are in the reciprocal axes of the conventional cell. After ≡ comes the shortest equivalent one.", "The values leave out spin–orbit coupling.", "The remaining notes are on the crystal's structure and ground state.", "r²SCAN puts Cu's and Ag's filled d levels too high, so such a compound's gap is typically 0.6 to 1.1 eV too narrow, and can close."], "caution": "Some of these results are doubtful; see the notes after them.", "structure": {"cell": {"a": 3.763, "b": 14.116, "c": 10.175}, "sites": [["Ag", "4c", 0, 0.3369, 0.25], ["Sc", "4a", 0, 0, 0], ["Sn", "4c", 0, 0.6721, 0.25], ["S", "4c", 0, 0.0434, 0.25], ["S", "8f", 0, 0.3758, 0.0192]], "relaxed_in": "r²SCAN", "starting_structure": "a calculated one from the Open Quantum Materials Database"}, "values": {"has_imaginary_modes": true, "most_imaginary_frequency_cm-1": -31, "most_imaginary_at": "Γ", "highest_frequency_cm-1": 354, "optical_frequencies_at_gamma_cm-1": [-31, 40, 44, 49, 54, 65, 67, 72, 76, 99, 99, 107, 117, 127, 200, 202, 207, 212, 218, 224, 228, 229, 236, 257, 261, 276, 287, 293, 298, 305, 324, 329, 341], "highest_longitudinal_frequency_at_gamma_cm-1": 354, "frequencies_at_zone_boundary_cm-1": {"q = (1/2, 1/2, 0)": [11, 27, 28, 36, 59, 61, 76, 79, 91, 94, 95, 100, 101, 115, 136, 176, 180, 195, 207, 223, 230, 236, 238, 243, 246, 246, 258, 269, 272, 273, 300, 303, 306, 307, 315, 316], "q = (1, 0, 0) ≡ (0, 1, 0)": [15, 30, 33, 38, 42, 46, 48, 58, 66, 68, 72, 74, 92, 92, 109, 114, 127, 196, 200, 210, 211, 225, 225, 226, 230, 232, 254, 267, 283, 286, 294, 309, 312, 336, 337, 350], "q = (1, 0, 1/2) ≡ (0, 1, 1/2)": [19, 19, 36, 36, 57, 57, 58, 58, 74, 74, 75, 75, 86, 86, 122, 122, 170, 170, 198, 198, 211, 211, 220, 220, 228, 228, 257, 257, 279, 279, 315, 315, 331, 331, 341, 341], "q = (1/2, 1/2, 1/2)": [24, 24, 28, 28, 65, 65, 87, 87, 89, 89, 97, 97, 112, 112, 178, 178, 181, 181, 201, 201, 232, 232, 243, 243, 252, 252, 256, 256, 262, 262, 301, 301, 317, 317, 318, 318], "q = (0, 0, 1/2)": [31, 31, 34, 34, 43, 43, 48, 48, 75, 75, 85, 85, 89, 89, 121, 121, 164, 164, 200, 200, 209, 209, 227, 227, 230, 230, 267, 267, 287, 287, 300, 300, 325, 325, 350, 350]}, "dispersion_cm-1": {"(ζ, 0, 0)": {"ζ = 0": [-31, 0, 0, 0, 40, 45, 49, 54, 65, 67, 72, 76, 99, 99, 107, 117, 127, 200, 202, 212, 217, 218, 224, 228, 236, 257, 261, 276, 287, 293, 298, 305, 313, 324, 329, 341], "ζ = 1/2*": [12, 27, 28, 36, 59, 60, 76, 80, 90, 94, 98, 98, 100, 115, 136, 176, 180, 195, 207, 220, 232, 236, 240, 243, 245, 246, 258, 267, 269, 276, 300, 303, 307, 307, 314, 317], "ζ = 1": [15, 30, 33, 38, 42, 46, 48, 58, 66, 68, 72, 74, 92, 92, 109, 114, 127, 196, 200, 210, 211, 225, 225, 226, 230, 232, 254, 267, 283, 286, 294, 309, 312, 336, 337, 350]}, "(0, ζ, 0)": {"ζ = 0": [-31, 0, 0, 0, 40, 44, 49, 54, 65, 67, 75, 76, 99, 99, 107, 120, 127, 200, 202, 207, 212, 220, 224, 228, 229, 236, 261, 269, 276, 287, 298, 305, 313, 329, 341, 353], "ζ = 1/2*": [-19, 19, 24, 33, 39, 46, 49, 51, 65, 70, 74, 75, 96, 98, 105, 116, 127, 198, 201, 209, 212, 222, 225, 227, 230, 234, 260, 264, 283, 285, 296, 307, 313, 333, 339, 351], "ζ = 1": [15, 30, 33, 38, 42, 46, 48, 58, 66, 68, 72, 74, 92, 92, 109, 114, 127, 196, 200, 210, 211, 225, 225, 226, 230, 232, 254, 267, 283, 286, 294, 309, 312, 336, 337, 350]}, "(0, 0, ζ)": {"ζ = 0": [0, 0, 0, 35, 40, 44, 49, 54, 65, 67, 72, 76, 99, 107, 108, 117, 136, 200, 202, 207, 212, 218, 224, 228, 229, 236, 257, 276, 285, 287, 293, 298, 324, 329, 341, 354], "ζ = 1/4*": [15, 19, 35, 39, 43, 45, 50, 54, 57, 72, 76, 79, 91, 104, 117, 124, 136, 200, 200, 201, 208, 211, 225, 228, 229, 234, 260, 273, 286, 290, 295, 299, 323, 328, 345, 353], "ζ = 1/2": [31, 31, 34, 34, 43, 43, 48, 48, 75, 75, 85, 85, 89, 89, 121, 121, 164, 164, 200, 200, 209, 209, 227, 227, 230, 230, 267, 267, 287, 287, 300, 300, 325, 325, 350, 350]}}, "density_of_states": {"bin_width_cm-1": 20, "percent_of_modes": [3, 7, 5, 8, 9, 7, 2, 2, 3, 2, 9, 9, 8, 6, 4, 9, 5, 1], "percent_imaginary": 1.2}, "mean_frequency_cm-1": null, "zero_point_energy_meV_per_atom": null, "vibrational_entropy_J_per_K_mol_atoms": null, "isochoric_heat_capacity_J_per_K_mol_atoms": null}, "ground_state": {"method": "r²SCAN", "program": "our DFT code", "energy_above_hull_meV_per_atom": 39, "magnetic_order": "none"}, "notes_on_the_results": {"notes": ["There are imaginary modes at 1 of the 6 wavevectors that were calculated. The lowest calculated mode is 31i cm⁻¹ at Γ. It has 48% of its kinetic energy on Sn, 25% on Sc and 18% on S. Sc moves furthest. So the crystal would distort at 0 K, unless zero-point motion prevents it. Heat can make such a structure stable, which harmonic phonons can't show.", "The sums over the modes don't count as values, since they need every mode to be real. With every imaginary mode, which is 1.2% of all, taken as a real one of the same size, the sums over the zone give a mean frequency of 175 cm⁻¹, a zero-point energy of 32.6 meV per atom, and at 298 K an entropy of 36.9 and a heat capacity of 23.1 J/(K·mol of atoms)."]}, "run_times": {"this_property": ["Our DFT code, r²SCAN single point, 15 runs (12 atoms, 96 k-points): 17 to 37 s each on 4 vCPUs (AMD EPYC), summing to 8.1 min.", "Our DFT code, r²SCAN single point, 40 runs (24 atoms, 48 k-points): 17 to 30 s each on 16 vCPUs (AMD EPYC), summing to 15 min.", "Our DFT code, r²SCAN DFPT permittivity and Born charges with their ground state (12 atoms, 81 k-points, further k-points of its own for the field's response): 43 s on 16 vCPUs (AMD EPYC).", "phonopy, phonon spectrum and thermal properties from given force constants (12 atoms): 3 s on 4 vCPUs (AMD EPYC).", "phonopy, phonon density of states from given force constants (12 atoms): 2 s on 4 vCPUs (AMD EPYC).", "phonopy, phonon dispersion from given force constants (12 atoms): 2 s on 4 vCPUs (AMD EPYC).", "Together these used 4.6 vCPU-hours."]}}